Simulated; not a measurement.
{"formula": "In2Se3", "space_group": "P-3m1", "property": "shifts of the vibrations at Γ with pressure", "method": {"name": "harmonic modes at Γ, from force constants by displacements in r²SCAN+rVV10, in cells with 1% less and more volume, with the shape and atoms relaxed", "program": "The DFT code, with our own scripts for the modes and their slopes", "known_error": "In our tests on 14 insulators without moments, half of 62 measured slopes, all under 10 cm⁻¹ per GPa, were met within 0.4, and nine in ten within 1.1."}, "notes": ["A Grüneisen parameter is −d ln ν/d ln V, and a slope is that times the frequency over the bulk modulus, both at zero pressure and 0 K.", "A line whose frequency is imaginary or zero is given no shift.", "Under 50 cm⁻¹ neither a Grüneisen parameter nor a slope counts as a value, since a small error in the forces can change them much.", "In our tests, two codes' Grüneisen parameters differed by up to 0.15 for lines above 170 cm⁻¹, and mostly by up to 0.4 for those from 90 to 150, and none under 90 was compared. For a line near 90 cm⁻¹ that pressure softens fast, they were −5.9 and −4.4.", "Polar modes are taken at their transverse frequencies.", "A negative frequency is an imaginary one.", "The remaining notes are on the crystal's structure and ground state.", "A real form can lie above another if it is made at high pressure or temperature. DFT can also misrank two forms, as r²SCAN puts rutile above anatase, and hcp Co above bcc."], "caution": "Some of these results are doubtful; see the notes after them.", "structure": {"cell": {"a": 3.955, "c": 9.548}, "sites": [["In", "2d", "1/3", "2/3", 0.1947], ["Se", "1a", 0, 0, 0], ["Se", "2d", "1/3", "2/3", 0.6661]], "relaxed_in": "r²SCAN+rVV10", "starting_structure": "a calculated one from the Materials Project"}, "values": {"highest_mode_slope_cm-1_per_GPa": null, "highest_mode_gruneisen_parameter": null, "least_gruneisen_parameter_of_modes_from_50_cm-1": null, "modes": [{"frequency_cm-1": -75, "symmetry": "Eu", "allowed_in": "infrared", "gruneisen_parameter": null, "slope_cm-1_per_GPa": null, "kinetic_energy_and_motion": "Se 88%; stretches In–Se"}, {"frequency_cm-1": 40, "symmetry": "Eg", "allowed_in": "Raman", "gruneisen_parameter": null, "slope_cm-1_per_GPa": null, "kinetic_energy_and_motion": "In 59%, Se 41%"}, {"frequency_cm-1": 94, "symmetry": "A1g", "allowed_in": "Raman", "gruneisen_parameter": null, "slope_cm-1_per_GPa": null, "kinetic_energy_and_motion": "In 51%, Se 49%"}, {"frequency_cm-1": 160, "symmetry": "A2u", "allowed_in": "infrared", "gruneisen_parameter": null, "slope_cm-1_per_GPa": null, "kinetic_energy_and_motion": "Se 89%; stretches In–Se"}, {"frequency_cm-1": 169, "symmetry": "Eu", "allowed_in": "infrared", "gruneisen_parameter": null, "slope_cm-1_per_GPa": null, "kinetic_energy_and_motion": "Se 61%, In 39%; stretches In–Se"}, {"frequency_cm-1": 171, "symmetry": "Eg", "allowed_in": "Raman", "gruneisen_parameter": null, "slope_cm-1_per_GPa": null, "kinetic_energy_and_motion": "Se 59%, In 41%; stretches In–Se"}, {"frequency_cm-1": 192, "symmetry": "A2u", "allowed_in": "infrared", "gruneisen_parameter": null, "slope_cm-1_per_GPa": null, "kinetic_energy_and_motion": "Se 60%, In 40%"}, {"frequency_cm-1": 210, "symmetry": "A1g", "allowed_in": "Raman", "gruneisen_parameter": null, "slope_cm-1_per_GPa": null, "kinetic_energy_and_motion": "Se 51%, In 49%"}], "bulk_modulus_GPa": 30, "percent_change_of_axes_for_1_percent_of_volume": {"a": 0.14, "c": 0.72}}, "measured": ["Measured on In2Se3 (beta' (monoclinic, layered), C2/m): bulk modulus 41.7 GPa (powder, synchrotron XRD in diamond anvil cell)."], "ground_state": {"method": "r²SCAN+rVV10", "program": "dft", "energy_above_hull_meV_per_atom": 20, "magnetic_order": "none"}, "notes_on_the_results": {"notes": ["An imaginary frequency means that in r²SCAN+rVV10 the crystal would distort along that vibration. Moving the atoms along the vibration at 75i cm⁻¹ would lower the space group to Cm or C2, or further, depending on how its components are combined.", "No shift counts as a value, since the structure is unstable as calculated.", "Its harmonic spectrum, by frozen waves, has a mode of 75i cm⁻¹ at A, so the crystal may distort at 0 K, and all of this is for the undistorted structure.", "The remaining notes are on the crystal's structure and ground state.", "The crystal lies 20 meV per atom above another structure of this formula, one built by analogy with a form of In₂S₃, in space group I4_1/amd.", "In r²SCAN+rVV10, a gap as narrow as this crystal's is often half the real one, or less."]}, "run_times": {"this_property": ["r²SCAN+rVV10 relaxation in a fixed cell, 5 runs (5 atoms, 400 k-points): from 9 s (3 steps) to 19 s (4 steps) on 16 vCPUs, summing to 69 s.", "r²SCAN+rVV10 finite-difference Γ-point phonons with their ground state, 3 runs (5 atoms, 243 k-points): 30 to 40 s each on 16 vCPUs (AMD EPYC), summing to 1.7 min.", "Together these used 45 vCPU-minutes."]}}